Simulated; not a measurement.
{"material": "amorphous SiO₂/largely crystalline HfO₂ with an oxide layer of 50% In and 50% Nd", "family": "dipole layers between amorphous silica and largely crystalline hafnia", "design": {"dopant": "Nd", "codopant": "In", "share": 50}, "added_cations_1e14_per_cm2": {"In": 3.63, "Nd": 3.63}, "method": "Learned potentials made this structure. NEP89 quenched the two films, and PET-MAD relaxed them, and then, with every mass set to 25 u, melted the middle of the stack at 5000 K, held it at 3200 K for 4.5 ps, cooled it to 1400 K in 9 ps and then to 100 K, and relaxed it. r²SCAN in our DFT code at 500 eV (PAW, Γ point, dipole correction) then relaxed it for up to 12 steps, towards 0.12 eV/Å. Atoms tagged 0 stayed where the potentials put them, and those tagged 2 moved as one body. The undoped stacks' and crystalline oxides' values were calculated beforehand in our DFT code, with the same PAW files. A threshold shift is the vacuum step of a blank, which is the same stack with a layer of HfO₂, less this stack's. The learned potential is poor for open 4f shells, so it melted La in place of Nd, and only the DFT relaxation tells the two apart. There Nd is trivalent, with its 4f electrons held in the core, so their levels are left out of the gap.", "check_against_measurements": "This method missed its check: for six elements, differences between mean shifts were 0.32 V off, where 0.25 was allowed and predicting no change gives 0.44. That supports a large change's direction, and not its size. The other quantities are unchecked. No measured shift was compared for In. No measured shift was compared for Nd.", "limits": "There is no silicon channel, gate metal or fixed charge, and the layer was put at the interface by hand. The potentials have no explicit long-range electrostatics. PET-MAD's energies favour large dipoles more than r²SCAN's do, so it probably exaggerates differences between layers. The slab's free faces can set its gap. The melt's height is fixed by an assumed volume for each oxide, which the added thickness mostly repeats.", "note": "This is one small glass. Its step scatters from glass to glass by 0.6 to 1.2 V, depending on the layer, so only the mean of many is a prediction. A state's shares are as our DFT code divides it among the atoms, and another division would give other shares.", "caution": "Some of these results are doubtful; see the notes after them.", "zero_of_the_shifts": "The blank only adds HfO₂ to HfO₂, which should shift nothing, yet its vacuum step lies 0.26 ± 0.05 V from that of the stack with no layer, for an unknown cause. So the zero of these shifts is unsure by about that much, and those from the blank were mostly more negative than the measured ones.", "threshold_shift_of_all_cells_V": {"mean": -0.443, "standard_error": 0.072, "cells": 127, "mean_from_the_stack_with_no_layer": -0.181}, "r2SCAN": {"vacuum_step_hafnia_less_silica_eV": -0.518, "slab_gap_eV": 3.565, "highest_filled_state_shares": {"O": 0.95, "Si": 0.01, "Hf": 0.03, "In": 0.0, "Nd": 0.01}, "lowest_empty_state_shares": {"O": 0.52, "Si": 0.01, "Hf": 0.09, "In": 0.35, "Nd": 0.04}, "threshold_shift_V": -0.448, "largest_force_left_eV_per_angstrom": 0.084, "dopants": {"In": {"effective_coordination_number": 4.71, "oxygen_bond_angstrom": 2.126, "share_of_its_oxygens_on_Si": 0.56, "share_of_its_oxygens_on_Hf": 0.5}, "Nd": {"effective_coordination_number": 4.84, "oxygen_bond_angstrom": 2.364, "share_of_its_oxygens_on_Si": 0.58, "share_of_its_oxygens_on_Hf": 0.58}}, "Si_O_Si_bridges": 39, "oxygens_on_one_Si": 18, "O_O_bonds": 0}, "HSE06_on_that_structure": {"vacuum_step_hafnia_less_silica_eV": -0.629, "slab_gap_eV": 4.591}, "structure_from_the_learned_potentials": {"cell_angstrom": [10.5, 10.5, 29.0], "elements": "O Si Si Si O O O Si O O O O O O O Si O O Si Si O O Si O O Si O O Si O Si O Si O Si O O O Si O O O O O Si Si O O O Si O O O O Si O O Si O O O O O Si O Si O Si Si Si O O O O Hf O O O Hf Hf O Hf O Hf Hf O O Hf O O O O Hf O O O O Hf Hf O O O Hf O O Hf O O O O Hf O Hf Hf O O Hf Hf Hf O O O O O O O O O Hf O O Hf Hf Hf Hf O O O O Hf O O O O O In O O O O O Nd O O O O In Nd O O Nd In Nd In", "tags": "00010101100101010011101101110001011110000001000010010101011110101100010112121211111222221212111212222222112122211212121121221211112122121122211111111111111111111111", "positions_angstrom": [[7.743, 0.365, 5.423], [9.655, 6.299, 8.042], [7.18, 1.645, 6.298], [9.522, 5.632, 11.066], [1.966, 5.513, 5.625], [2.375, 3.46, 9.468], [10.245, 7.582, 7.257], [2.751, 9.136, 10.08], [2.709, 7.527, 10.173], [6.762, 8.245, 5.228], [7.498, 1.3, 7.876], [8.39, 1.602, 10.486], [8.402, 5.485, 7.391], [7.311, 0.464, 12.577], [0.429, 5.288, 7.963], [6.176, 4.359, 14.921], [3.124, 0.401, 6.649], [3.268, 7.054, 7.387], [1.638, 0.485, 12.077], [3.285, 4.859, 14.851], [4.803, 7.204, 11.892], [9.973, 4.476, 5.672], [3.809, 6.565, 10.82], [2.939, 0.839, 12.984], [5.882, 6.712, 7.216], [1.713, 5.615, 12.407], [9.016, 6.754, 12.109], [7.069, 9.998, 10.015], [1.796, 0.036, 7.519], [5.55, 1.588, 6.099], [4.544, 6.226, 7.974], [3.033, 5.328, 11.466], [3.195, 3.532, 8.066], [9.345, 6.508, 9.633], [9.205, 2.889, 11.09], [3.397, 3.593, 15.767], [9.29, 8.704, 14.353], [1.057, 1.199, 8.414], [6.973, 10.341, 8.425], [4.412, 6.795, 5.089], [4.245, 4.676, 7.592], [9.366, 8.758, 5.237], [4.045, 2.17, 8.174], [8.475, 4.388, 10.979], [7.913, 9.271, 5.818], [8.308, 4.665, 5.994], [7.144, 5.593, 5.19], [2.264, 9.379, 8.565], [9.092, 9.434, 11.308], [2.872, 6.86, 5.81], [5.365, 10.351, 8.067], [4.858, 6.279, 9.566], [7.734, 9.245, 7.466], [1.422, 1.677, 11.062], [6.051, 6.814, 5.604], [1.597, 9.63, 11.145], [7.751, 3.126, 5.968], [8.109, 0.198, 11.21], [6.126, 2.754, 14.542], [0.682, 10.448, 13.291], [1.481, 7.16, 12.728], [1.903, 3.441, 7.054], [0.456, 5.068, 11.528], [0.908, 4.65, 6.531], [2.081, 4.773, 13.759], [5.249, 9.317, 16.56], [0.64, 10.018, 6.548], [0.274, 8.526, 6.057], [4.538, 0.976, 7.217], [1.175, 2.345, 9.61], [1.712, 7.989, 5.419], [7.341, 5.367, 14.5], [9.033, 7.434, 16.669], [2.141, 5.858, 22.09], [2.111, 0.774, 17.678], [10.114, 2.362, 21.883], [3.869, 9.108, 13.951], [2.142, 9.358, 22.092], [10.326, 2.724, 19.598], [5.41, 5.9, 19.673], [8.424, 3.173, 16.286], [2.174, 5.745, 19.625], [8.645, 0.056, 16.462], [3.608, 9.357, 23.49], [6.272, 0.614, 22.388], [7.388, 2.365, 22.091], [4.86, 5.863, 21.906], [6.272, 7.612, 22.388], [3.759, 7.191, 19.152], [4.903, 0.611, 23.863], [1.166, 7.491, 20.288], [7.718, 4.114, 23.907], [0.373, 9.236, 19.745], [6.127, 2.282, 18.103], [5.872, 4.224, 16.52], [7.385, 9.363, 22.093], [4.817, 5.072, 14.134], [3.608, 2.356, 23.49], [8.865, 2.362, 23.471], [10.157, 7.612, 23.838], [7.716, 0.615, 23.906], [10.113, 5.861, 21.883], [3.607, 5.857, 23.488], [4.86, 9.362, 21.907], [5.736, 0.305, 16.104], [2.32, 10.189, 14.728], [2.46, 7.606, 23.906], [0.878, 2.212, 18.065], [2.46, 4.107, 23.906], [4.903, 7.608, 23.863], [1.028, 0.607, 22.371], [1.488, 6.07, 17.85], [10.045, 9.195, 16.168], [1.028, 4.107, 22.368], [8.491, 2.197, 19.073], [2.459, 0.607, 23.911], [7.618, 3.778, 17.923], [8.865, 5.861, 23.47], [4.824, 2.257, 16.404], [2.855, 10.07, 19.272], [10.158, 4.109, 23.839], [5.91, 8.038, 15.789], [10.155, 0.612, 23.838], [4.903, 4.111, 23.864], [6.214, 4.017, 20.228], [4.861, 2.364, 21.907], [5.652, 0.58, 20.186], [6.925, 5.817, 18.372], [4.535, 9.178, 19.802], [3.825, 4.518, 19.526], [2.142, 2.356, 22.092], [4.878, 2.523, 19.734], [1.027, 7.608, 22.368], [8.864, 9.361, 23.471], [2.297, 7.568, 16.842], [7.387, 5.862, 22.091], [6.029, 7.694, 20.34], [9.296, 4.619, 18.828], [7.718, 7.612, 23.905], [6.272, 4.113, 22.389], [10.113, 9.362, 21.883], [0.948, 8.985, 17.819], [0.509, 0.688, 20.184], [9.06, 8.675, 19.202], [5.685, 9.221, 18.14], [10.407, 8.464, 12.63], [6.679, 8.081, 13.23], [3.616, 9.109, 16.628], [3.273, 6.367, 15.515], [0.854, 0.317, 16.035], [9.494, 2.56, 12.624], [7.079, 7.606, 11.134], [4.126, 9.782, 10.573], [10.27, 3.078, 9.84], [1.349, 8.373, 15.302], [3.221, 1.041, 15.894], [4.817, 7.29, 14.054], [7.56, 0.203, 18.462], [1.105, 4.166, 20.286], [3.685, 2.003, 18.194], [8.493, 1.735, 14.597], [8.863, 6.645, 18.58], [5.051, 10.421, 12.54], [7.815, 7.333, 14.921]]}, "structure_after_r2SCAN": {"cell_angstrom": [10.5, 10.5, 29.0], "elements": "O Si Si Si O O O Si O O O O O O O Si O O Si Si O O Si O O Si O O Si O Si O Si O Si O O O Si O O O O O Si Si O O O Si O O O O Si O O Si O O O O O Si O Si O Si Si Si O O O O Hf O O O Hf Hf O Hf O Hf Hf O O Hf O O O O Hf O O O O Hf Hf O O O Hf O O Hf O O O O Hf O Hf Hf O O Hf Hf Hf O O O O O O O O O Hf O O Hf Hf Hf Hf O O O O Hf O O O O O In O O O O O Nd O O O O In Nd O O Nd In Nd In", "tags": "00010101100101010011101101110001011110000001000010010101011110101100010112121211111222221212111212222222112122211212121121221211112122121122211111111111111111111111", "positions_angstrom": [[7.743, 0.365, 5.423], [9.655, 6.299, 8.042], [7.18, 1.645, 6.298], [9.325, 5.669, 11.038], [1.966, 5.513, 5.625], [2.361, 3.464, 9.454], [10.245, 7.582, 7.257], [2.8, 9.16, 10.096], [2.748, 7.55, 10.192], [6.762, 8.245, 5.228], [7.498, 1.3, 7.876], [8.386, 1.593, 10.444], [8.402, 5.485, 7.391], [7.184, 0.626, 12.544], [0.429, 5.288, 7.963], [5.897, 4.489, 14.892], [3.124, 0.401, 6.649], [3.268, 7.054, 7.387], [1.607, 0.504, 12.048], [2.984, 4.889, 14.826], [4.837, 6.931, 11.91], [9.973, 4.476, 5.672], [3.765, 6.493, 10.819], [2.856, 0.87, 13.021], [5.882, 6.712, 7.216], [1.528, 5.643, 12.342], [8.766, 6.772, 12.082], [7.032, 10.008, 10.006], [1.796, 0.036, 7.519], [5.55, 1.588, 6.099], [4.544, 6.226, 7.974], [2.852, 5.326, 11.42], [3.195, 3.532, 8.066], [9.275, 6.545, 9.606], [9.14, 2.915, 11.055], [3.117, 3.601, 15.709], [9.025, 8.911, 14.274], [1.057, 1.199, 8.414], [6.973, 10.341, 8.425], [4.412, 6.795, 5.089], [4.245, 4.676, 7.592], [9.366, 8.758, 5.237], [4.045, 2.17, 8.174], [8.353, 4.377, 10.877], [7.913, 9.271, 5.818], [8.308, 4.665, 5.994], [7.144, 5.593, 5.19], [2.264, 9.379, 8.565], [8.949, 9.452, 11.362], [2.872, 6.86, 5.81], [5.365, 10.351, 8.067], [4.828, 6.254, 9.56], [7.734, 9.245, 7.466], [1.396, 1.731, 11.073], [6.051, 6.814, 5.604], [1.61, 9.693, 11.076], [7.751, 3.126, 5.968], [8.015, 0.248, 11.227], [5.92, 2.882, 14.499], [0.587, 10.448, 13.195], [1.315, 7.194, 12.644], [1.903, 3.441, 7.054], [0.257, 5.108, 11.494], [0.908, 4.65, 6.531], [1.814, 4.805, 13.708], [4.984, 9.457, 16.304], [0.64, 10.018, 6.548], [0.274, 8.526, 6.057], [4.538, 0.976, 7.217], [1.149, 2.357, 9.607], [1.712, 7.989, 5.419], [6.934, 5.614, 14.417], [8.857, 7.53, 16.514], [1.853, 6.032, 21.9], [1.756, 0.96, 17.583], [9.826, 2.536, 21.694], [3.561, 9.009, 13.814], [1.854, 9.532, 21.903], [10.042, 2.917, 19.41], [5.178, 6.069, 19.402], [8.151, 3.401, 16.143], [1.944, 5.883, 19.503], [8.299, 0.188, 16.422], [3.319, 9.531, 23.301], [5.984, 0.788, 22.199], [7.099, 2.539, 21.901], [4.571, 6.037, 21.716], [5.984, 7.786, 22.199], [3.506, 7.34, 18.794], [4.614, 0.785, 23.673], [0.983, 7.66, 20.134], [7.429, 4.288, 23.717], [0.235, 9.411, 19.6], [5.88, 2.281, 17.898], [5.568, 4.353, 16.486], [7.096, 9.537, 21.904], [4.496, 5.098, 14.109], [3.319, 2.53, 23.301], [8.576, 2.536, 23.281], [9.868, 7.786, 23.648], [7.428, 0.789, 23.716], [9.824, 6.035, 21.694], [3.318, 6.031, 23.298], [4.571, 9.536, 21.718], [5.343, 0.33, 15.486], [2.131, 10.19, 14.7], [2.171, 7.78, 23.717], [0.582, 2.46, 17.855], [2.171, 4.281, 23.716], [4.614, 7.782, 23.674], [0.739, 0.781, 22.182], [1.054, 6.262, 17.821], [9.765, 9.368, 16.102], [0.739, 4.281, 22.179], [8.217, 2.291, 18.94], [2.171, 0.78, 23.722], [7.33, 3.876, 17.797], [8.576, 6.035, 23.281], [4.556, 2.286, 16.257], [2.561, 10.163, 19.174], [9.869, 4.283, 23.65], [5.666, 8.089, 15.733], [9.866, 0.786, 23.649], [4.614, 4.284, 23.675], [5.973, 4.179, 19.996], [4.572, 2.538, 21.718], [5.448, 0.715, 20.046], [6.768, 5.983, 18.214], [4.308, 9.384, 19.582], [3.596, 4.679, 19.337], [1.854, 2.53, 21.903], [4.65, 2.661, 19.542], [0.738, 7.782, 22.179], [8.575, 9.535, 23.281], [2.044, 7.65, 16.788], [7.098, 6.036, 21.902], [5.718, 7.877, 20.117], [9.038, 4.695, 18.714], [7.429, 7.786, 23.716], [5.984, 4.287, 22.2], [9.824, 9.536, 21.694], [0.741, 9.208, 17.679], [0.292, 0.883, 19.951], [8.906, 8.837, 18.995], [5.414, 9.661, 17.877], [10.265, 8.497, 12.669], [6.39, 8.408, 13.165], [3.369, 9.166, 16.433], [2.949, 6.366, 15.537], [0.557, 0.459, 15.887], [9.351, 2.62, 12.613], [6.914, 7.743, 11.142], [4.19, 9.736, 10.669], [10.239, 3.084, 9.824], [1.055, 8.45, 15.239], [2.932, 1.094, 15.904], [4.61, 7.277, 13.991], [7.421, 0.24, 18.521], [0.862, 4.324, 20.114], [3.395, 2.116, 18.119], [8.23, 1.864, 14.534], [8.773, 6.731, 18.397], [4.977, 10.455, 12.75], [7.563, 7.532, 14.838]]}, "notes_on_the_results": {"known_limit": "Where our DFT code holds a lanthanide's 4f shell in the core, it uses pslibrary's PAW files with an added f projector. That projector was set by agreement with VASP, so a repeat in VASP isn't wholly independent. "}, "run_times": ["melt and quench of 2 cells with the learned potential PET-MAD, 64 runs (164 atoms): 2,757 to 4,960 s each on 4 vCPUs (AMD EPYC, Intel Xeon).", "r²SCAN relaxation in our DFT code, 127 runs (164 atoms): 118 to 1,465 s each on 16 vCPUs (AMD EPYC, Intel Xeon).", "HSE06 single point in our DFT code, 4 runs (164 atoms): 840 to 1,235 s each on 16 vCPUs (Intel Xeon)."]}